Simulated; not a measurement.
{"formula": "EuB6", "space_group": "Pm-3m", "property": "magnetic ordering temperature, exchange couplings and magnons", "method": {"name": "r²SCAN+U (U = 5.4 eV on Eu) linear response, with a classical Monte Carlo", "program": "The DFT code and UppASD 6.0.2"}, "notes": ["These values belong to the calculated collinear order, which may well not be the real one, and another order would have others.", "The spins are turned slightly, with all the electrons free to relax, and the energy is mapped on E = −Σ J e·e over pairs of unit vectors, so a positive J favours parallel spins.", "The model leaves out anisotropy, which can hold a collinear order against a small gain.", "The Curie–Weiss temperature is much rougher than an ordering temperature, and can have the wrong sign where couplings compete.", "A coupling's neighbours are the number of such pairs that an atom of its first site has, on average.", "The remaining notes are on the crystal's structure and ground state.", "r²SCAN puts Eu's filled 4f levels too high, which narrows the gap of a compound of divalent Eu or closes it, and its volume can be 5% too small. It also binds trivalent Eu too weakly, by about 0.6 eV for each Eu atom beyond its usual error, in our test against measurement.", "r²SCAN can choose the wrong magnetic order in a metal."], "caution": "Some of these results are doubtful; see the notes after them.", "values": {"neel_temperature_K": null, "mean_field_temperature_K": null, "curie_weiss_temperature_K": 12, "model_keeps_the_order": false, "magnon_bandwidth_meV": null, "mean_spins_with_what_they_induce_μB": {"Eu": 7.0}, "chief_couplings": [{"pair": "Eu–Eu", "distance_Å": 4.15, "neighbours": 6, "spins": "17% opposed", "J_meV": 0.64}, {"pair": "Eu–Eu", "distance_Å": 5.87, "neighbours": 12, "spins": "33% opposed", "J_meV": -0.01}, {"pair": "Eu–Eu", "distance_Å": 7.19, "neighbours": 8, "spins": "half opposed", "J_meV": -0.11}, {"pair": "Eu–Eu", "distance_Å": 8.31, "neighbours": 6, "spins": "33% opposed", "J_meV": 0.06}]}, "measured": ["The measured magnetic order is ferromagnetic, at low temperature (quoted by Kim et al., arXiv:cond-mat/0703266, 2007).", "The measured Curie temperature is 15.3 K, the upper of two ferromagnetic transitions (quoted by Martinho et al., arXiv:cond-mat/0503294, 2005).", "A real order can be non-collinear, or repeat over a longer distance than any of the few arrangements that are calculated.", "Measured: Curie-Weiss temperature 15 K (magnetic susceptibility)."], "structure": {"cell": {"a": 4.153}, "sites": [["Eu", "1a", 0, 0, 0], ["B", "6f", 0.2016, 0.5, 0.5]], "relaxed_in": "r²SCAN", "starting_structure": "a measured one from the Crystallography Open Database"}, "ground_state": {"method": "r²SCAN", "program": "dft", "energy_above_hull_meV_per_atom": 0, "magnetic_order": "antiferromagnetic", "kind_of_order_is_decided_in_this_method": false}, "notes_on_the_results": {"notes": ["Europium's couplings are weak, so they can be sensitive to the PAW data, to the U, and to the orbitals on which that acts, which here are orthogonalised pseudo-atomic ones.", "In this calculation it is an insulator, with a gap of 0.22 eV. That is judged on a k-mesh, between whose points so narrow a gap may close.", "All of one atom's couplings add up to: Eu +2.48 meV. In such a sum each counts as positive where it favours this order. The model fades them out between 7 and 14 Å, and each sum is of the faded ones, though the chief couplings are given whole. Pairs that the crystal's symmetry relates have different couplings in this order, which no Heisenberg model on a rigid lattice would give. The couplings are therefore averaged, and then add up to: Eu +2.62 meV. In the model, parallel spins lie 0.22 meV per spin below this order, with the structure held.", "Cooled in UppASD, the model ends in another collinear order, 0.22 meV per spin below this order. That gain is 14.2% of the cooled state's energy. In that state the Eu–Eu pairs at 4.15 Å that are opposed in this order have a mean cosine of +1.00, and the Eu–Eu pairs at 7.19 Å that are opposed in this order have a mean cosine of +1.00. That is for the averaged couplings. With those that were calculated, a small turn lowers this order's energy markedly, so a canted state or another order may lie lower.", "In a classical Monte Carlo (UppASD) the cooled state orders at 6.8 K, against 12 K in mean field. Since that state isn't the collinear order that was calculated, neither of its temperatures is given as a value. Couplings from small turns may not hold so far from the calculated order, so they suggest only that turning some spins would lower it.", "The response is on a k-mesh of 98 points, with a smearing of 0.05 eV.", "The remaining notes are on the crystal's structure and ground state.", "The magnetic order is undecided, since the lowest states are too close to rank with confidence."]}, "run_times": {"this_property": ["r²SCAN+U single point (28 atoms, 50 k-points, spin-polarised, light settings): 11 s on 4 vCPUs (AMD EPYC).", "r²SCAN+U single point with exchange couplings (28 atoms, 98 k-points, spin-polarised): 10 min on 8 vCPUs (Intel Xeon).", "UppASD, classical Heisenberg Monte Carlo temperature scan with the model's ground state (4 spins and 340 couplings per cell, supercells of some thousands of spins): 4.1 min on 2 vCPUs (AMD EPYC).", "Together these used 91 vCPU-minutes."]}}